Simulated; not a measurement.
{"formula": "RbNaAg2Cl4", "space_group": "I222", "property": "Bader charges", "method": {"name": "r²SCAN+rVV10, with Bader's analysis of the density", "program": "our DFT code", "known_error": "In our tests on over 100 crystals, our DFT code's and VASP's mean charges of an element differed by 0.01 e in the median, and by about 0.3 e at most, in perchlorates, where our DFT code's match a calculation with all the electrons."}, "notes": ["A Bader charge is not an oxidation state: in a salt it's usually smaller, and in an alloy it also counts how the atoms share the space.", "Our own script averages the atoms' charges, and gives any maximum of the density on a bond between two like atoms of a non-metal or metalloid to those atoms.", "The remaining notes are on the crystal's structure and ground state.", "r²SCAN+rVV10 puts Cu's and Ag's filled d levels too high, so such a compound's gap is typically 1 to 2 eV too narrow, and can close."], "structure": {"cell": {"a": 7.093, "b": 7.429, "c": 7.97}, "sites": [["Rb", "2a", 0, 0, 0], ["Na", "2c", 0, 0, 0.5], ["Ag", "4j", 0, 0.5, 0.1827], ["Cl", "8k", 0.2311, 0.2028, 0.3166]], "relaxed_in": "r²SCAN+rVV10", "starting_structure": "a calculated one from the Alexandria database"}, "values": {"mean_charges_e": {"Rb": 0.86, "Na": 0.88, "Ag": 0.53, "Cl": -0.7}, "mean_basin_volumes_Å3": {"Rb": 26.0, "Na": 9.8, "Ag": 22.6, "Cl": 31.7}}, "ground_state": {"method": "r²SCAN+rVV10", "program": "our DFT code", "energy_above_hull_meV_per_atom": 52, "magnetic_order": "none"}, "run_times": {"this_property": ["Our DFT code, r²SCAN+rVV10 single point with Bader charges (8 atoms, 192 k-points): 31 s on 4 vCPUs (AMD EPYC)."]}}